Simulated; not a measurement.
{"layers_of": "Si", "formula": "Si", "series": "Only the coverage changes.", "face": "PtSi(011)", "about": "Part of a network of reactions for the thermal atomic layer deposition of PtSi on itself. The slab was cut from the crystal at rev-vdW-DF2's lattice (a = 5.657, b = 3.626, c = 5.967 Å), and is 8.2 Å thick, with its lowest 50% of atoms held and Si outermost. In rev-vdW-DF2 it had the lowest surface energy of 37 endings of 9 low-index faces that aren't polar, each in its smallest cell, at chemical potentials midway between those of the film's equilibria with its two neighbouring solids. In rev-vdW-DF2's tests of this slab with Cl, CO and an adatom, a finer k-mesh than the energies' moved an energy of adsorption by up to 0.02 eV (1.4%), and more held layers by 0.11 eV (9.7%), where the percentages are of those energies' mean size.", "method": "Plane-wave PAW DFT in our DFT code. rev-vdW-DF2 made the structures and vibrations, from starts that learned potentials proposed, and r²SCAN+rVV10, optB88-vdW and RPBE are single points on those structures. optB88-vdW is close kin to rev-vdW-DF2, so their agreement shows little. RPBE has no dispersion, so it binds large fragments too weakly, to the slab and to each other. A star marks what is adsorbed. Energies are electronic, with no zero-point energy unless they say so. PET-MAD ran with D3 dispersion. The slab is Pt48Si48, with its lowest 48 atoms held, in a cell of 1.58 nm² by 25 Å, with a dipole correction. Its k-mesh is 2×2 shifted for structures and 2×2 shifted for energies, which are extrapolated from a Gaussian smearing of 0.2 eV. Each energy had a search for lower electronic states. rev-vdW-DF2's also tested for a magnet, and the other methods have spin only where it found one. Each layer is the lowest that was found with every copy whole and touching the slab, and with no atom of the slab over about 1.8 Å from its site. It has to repeat with the cell, so an order that doesn't fit is missed. Copies may not come within bonding distance, of about 1.25 single bonds, except by metal, Si or B atoms, or as bare P. Nothing here tests a layer against breaking up, or against a compound of the film.", "known_errors": ["Against 9 binding energies of H, O and small molecules on Ru, Rh and Ir, derived from measurements, the mean absolute error was 0.33 eV (29% of the mean size) in rev-vdW-DF2, 0.49 (43%) in r²SCAN+rVV10, 0.33 (29%) in optB88-vdW and 0.29 (25%) in RPBE. In rev-vdW-DF2, all of them were too strong. RPBE's error is mostly that of NH₃ and two alkanes, which it binds too weakly or not at all. In rev-vdW-DF2, 7 differences between them of over 0.2 eV (0.61 on average) were 25% off, and 100% had the right sign. So rev-vdW-DF2 missed our pass mark (0.2 eV and 25%, with differences under 50% off and 85% right in sign). Trends between faces are barely tested. No measured case had a halogen, a precursor or a large ligand, or was on Mo or a compound.", "Against the 7 densest layers seen in vacuum on Ru and Rh, the mean absolute error was 0.10 of a layer (17% of the mean size) in rev-vdW-DF2, 0.14 (23%) in r²SCAN+rVV10, 0.10 (17%) in optB88-vdW and 0.08 (14%) in RPBE. Ours end where one more molecule binds by under 30 kT, partly at assumed temperatures, and Cl's and Br's were 56% and 31% too dense in rev-vdW-DF2, though slow sticking may limit the measured ones. Against 2 measured falls of binding with coverage on Ru, the mean absolute error was 0.18 eV (41% of the mean size) in rev-vdW-DF2, 0.15 (34%) in r²SCAN+rVV10, 0.18 (40%) in optB88-vdW and 0.07 (16%) in RPBE. So rev-vdW-DF2 met our pass mark (20% in the layers, and 0.2 eV and 50% in the falls). No measured case was of a large ligand, or on Mo or a compound.", "For 42 random fragments and faces, a search twice as long from another seed differed by 0.010 eV a copy on average over 216 counts (4% of their mean change with coverage), and 0.24 at worst, where no atom of the slab had moved by over 0.8 Å. Where one had, it was 0.037 eV a copy on average over 69 counts (11% of their mean change with coverage), and 0.23 at worst.", "In 54 random cases with no spin in the narrower cells, VASP's r²SCAN+rVV10 gave the changes in a copy's mean energy with coverage within 0.011 eV of this program's on average (2.4% of their mean size), and 0.05 eV at worst."], "search": "At each count the learned potential PET-MAD began 64 to 96 relaxations, of ordered and random arrangements and of changes to the lowest. Another learned potential also ranked the lowest, with short anneals. DFT relaxed up to 4 of each count, and a lower one may exist.", "reaction": "SiH4(g) → Si* + 2 H2(g)", "how_to_read": "A further copy's energy is the mean for those added since the row before. Structures have z from the clean slab's highest atom. Only the last listed copy vibrates, with everything else still, and it needn't be a typical one.", "clean_face_in_rev-vdW-DF2": {"sides_Å": [[13.3, 0.0], [-5.96, 11.88]], "repeats_of_its_smallest_cell": 4, "work_function_eV": 5.07, "highest_atoms_Å": "Si 3.23 7.17 -1.88; Si -1.58 10.14 -1.88; Si 8.04 4.20 -1.88; Si -0.44 1.22 -1.88; Si 4.39 10.55 -1.88; Si 5.53 1.64 -1.88; Si 9.20 7.59 -1.88; Si 0.72 4.61 -1.88; Pt 5.21 8.37 -1.12; Pt 0.40 11.34 -1.12; Pt 10.02 5.40 -1.12; Pt 1.54 2.43 -1.12; Pt 10.53 0.98 -1.12; Pt 5.72 3.95 -1.12; Pt -3.91 9.89 -1.12; Pt 0.90 6.92 -1.12; Pt 7.83 1.90 -0.97; Pt 3.02 4.87 -0.96; Pt 6.69 10.82 -0.96; Pt -1.80 7.84 -0.97; Pt 2.43 9.34 -0.97; Pt 3.58 0.42 -0.97; Pt 7.24 6.37 -0.97; Pt -1.24 3.40 -0.97; Si 0.15 9.08 0.00; Si 1.30 0.17 0.00; Si 4.96 6.11 0.00; Si 9.77 3.14 0.00; Si 2.66 11.63 0.00; Si 3.81 2.72 0.00; Si 7.48 8.66 0.00; Si -1.00 5.69 -0.01"}, "layers": [{"copies": 1, "per_nm²": 0.6, "each_further_copy_eV": {"rev-vdW-DF2": 0.04, "r²SCAN+rVV10": 0.05, "optB88-vdW": 0.16, "RPBE": 0.24, "range": "0.20 eV, 163% of their mean size (0.12 eV without RPBE)", "signs": "agree"}, "in_rev-vdW-DF2": {"copies_by_their_bonds": {"Si to 1 Pt and 2 Si": 1}, "bonds_to_the_slab_Å": {"Si–Pt": "2.60", "Si–Si": "2.38 to 2.39"}, "mean_bader_charge_e": 0.37, "work_function_eV": 4.96, "largest_move_of_a_slab_atom_Å": 0.09, "the_last_copy's_wavenumbers_cm-1": "104 249 272", "structure_Å": "Si 10.61 4.85 1.32"}}, {"copies": 4, "per_nm²": 2.5, "each_further_copy_eV": {"rev-vdW-DF2": -0.19, "r²SCAN+rVV10": -0.08, "optB88-vdW": -0.08, "RPBE": 0.11, "range": "0.30 eV, 261% of their mean size (0.11 eV without RPBE)", "signs": "differ, but only by RPBE's"}, "mean_of_all_copies_eV": {"rev-vdW-DF2": -0.13, "r²SCAN+rVV10": -0.05, "optB88-vdW": -0.02, "RPBE": 0.14}, "in_rev-vdW-DF2": {"copies_by_their_bonds": {"Si to 2 Pt and 1 Si": 3, "Si to 1 Pt and 1 Si": 1}, "bonds_to_the_slab_Å": {"Si–Pt": "2.52 to 2.82", "Si–Si": "2.39 to 2.43"}, "to_the_nearest_other_copy_Å": "2.38 to 2.48", "contacts_of_bonding_length_between_copies": {"Si–Si": 3}, "mean_bader_charge_e": 0.25, "work_function_eV": 4.95, "largest_move_of_a_slab_atom_Å": 0.19, "the_last_copy_is_bonded": "Si to 2 Pt and 1 Si", "the_last_copy's_wavenumbers_cm-1": "177 213 290", "structure_Å": "Si 5.92 3.12 1.31; Si -0.87 11.07 0.95; Si 0.86 12.69 1.21; Si -3.28 10.64 1.22"}}, {"copies": 8, "per_nm²": 5.1, "each_further_copy_eV": {"rev-vdW-DF2": -0.11, "r²SCAN+rVV10": -0.04, "optB88-vdW": 0.0, "RPBE": 0.18, "range": "0.29 eV, of values near zero (0.11 eV without RPBE)", "signs": "differ, but only by RPBE's"}, "mean_of_all_copies_eV": {"rev-vdW-DF2": -0.12, "r²SCAN+rVV10": -0.04, "optB88-vdW": -0.01, "RPBE": 0.16}, "in_rev-vdW-DF2": {"copies_by_their_bonds": {"Si to 2 Pt and 1 Si": 5, "Si to 1 Pt and 1 Si": 2, "Si to 1 Pt and 2 Si": 1}, "bonds_to_the_slab_Å": {"Si–Pt": "2.41 to 2.69", "Si–Si": "2.31 to 2.47"}, "to_the_nearest_other_copy_Å": "2.33 to 2.45", "contacts_of_bonding_length_between_copies": {"Si–Si": 5}, "mean_bader_charge_e": 0.27, "work_function_eV": 4.71, "largest_move_of_a_slab_atom_Å": 0.79, "the_last_copy_is_bonded": "Si to 1 Pt and 1 Si", "the_last_copy's_wavenumbers_cm-1": "170 294 318", "structure_Å": "Si 5.56 4.11 1.34; Si -0.75 11.35 1.00; Si 7.21 0.77 1.39; Si -3.06 8.87 1.28; Si 6.01 9.47 0.90; Si -2.86 6.46 1.16; Si 3.95 8.26 0.98; Si 7.77 3.04 1.40"}}, {"copies": 12, "per_nm²": 7.6, "mean_of_all_copies_eV": {"rev-vdW-DF2": -0.14, "r²SCAN+rVV10": -0.07, "optB88-vdW": -0.04, "RPBE": 0.13}, "in_rev-vdW-DF2": {"copies_by_their_bonds": {"Si to 2 Pt": 3, "Si to 1 Pt and 1 Si": 3, "Si to 2 Pt and 1 Si": 2, "Si to 1 Pt and 2 Si": 2, "Si to 1 Si": 1, "Si to 2 Pt and 2 Si": 1}, "bonds_to_the_slab_Å": {"Si–Pt": "2.36 to 2.86", "Si–Si": "2.29 to 2.50"}, "to_the_nearest_other_copy_Å": "2.36 to 4.08", "contacts_of_bonding_length_between_copies": {"Si–Si": 10}, "mean_bader_charge_e": 0.25, "work_function_eV": 4.64, "largest_move_of_a_slab_atom_Å": 1.11, "the_last_copy_is_bonded": "Si to 1 Pt and 2 Si", "the_last_copy's_wavenumbers_cm-1": "195 305 319", "structure_Å": "Si -2.69 8.83 1.24; Si 0.32 2.31 0.93; Si 8.48 5.49 0.92; Si 3.78 4.43 1.87; Si 7.19 1.05 1.38; Si -2.62 6.46 1.24; Si 8.30 3.17 1.61; Si -0.72 9.68 2.26; Si -0.85 11.71 1.06; Si 1.49 4.37 1.27; Si 4.18 8.37 0.92; Si -4.82 9.89 1.34"}}, {"copies": 16, "per_nm²": 10.1, "mean_of_all_copies_eV": {"rev-vdW-DF2": -0.18, "r²SCAN+rVV10": -0.1, "optB88-vdW": -0.08, "RPBE": 0.1}, "in_rev-vdW-DF2": {"copies_by_their_bonds": {"Si to 2 Pt and 1 Si": 7, "Si to 1 Pt and 1 Si": 6, "Si to 1 Pt": 1, "Si to 1 Pt and 2 Si": 1, "Si to 2 Pt": 1}, "bonds_to_the_slab_Å": {"Si–Pt": "2.44 to 2.89", "Si–Si": "2.38 to 2.58"}, "to_the_nearest_other_copy_Å": "2.33 to 2.48", "contacts_of_bonding_length_between_copies": {"Si–Si": 17}, "mean_bader_charge_e": 0.19, "work_function_eV": 4.59, "largest_move_of_a_slab_atom_Å": 0.49, "the_last_copy_is_bonded": "Si to 2 Pt and 1 Si", "the_last_copy's_wavenumbers_cm-1": "208 320 367", "structure_Å": "Si 2.29 3.87 1.77; Si 5.85 10.12 1.84; Si 10.81 6.93 1.65; Si 0.95 12.60 1.71; Si -5.00 10.13 1.65; Si 6.65 5.24 1.81; Si 11.44 2.50 1.84; Si 1.88 8.32 1.80; Si 4.20 8.46 1.10; Si 0.42 2.53 1.08; Si -1.03 11.28 1.00; Si 8.90 5.57 1.07; Si 6.28 2.96 1.08; Si -2.66 9.30 1.14; Si 1.49 6.02 1.11; Si 5.00 12.16 1.09"}}, {"copies": 20, "per_nm²": 12.7, "each_further_copy_eV": {"rev-vdW-DF2": 0.06, "r²SCAN+rVV10": 0.1, "optB88-vdW": 0.18, "RPBE": 0.32, "range": "0.26 eV, 158% of their mean size (0.12 eV without RPBE)", "signs": "agree"}, "mean_of_all_copies_eV": {"rev-vdW-DF2": -0.13, "r²SCAN+rVV10": -0.06, "optB88-vdW": -0.03, "RPBE": 0.14}, "in_rev-vdW-DF2": {"copies_by_their_bonds": {"Si to 1 Pt and 1 Si": 12, "Si to 2 Pt and 1 Si": 4, "Si to 1 Si": 3, "no bond to the slab": 1}, "bonds_to_the_slab_Å": {"Si–Pt": "2.50 to 2.73", "Si–Si": "2.39 to 2.77"}, "to_the_nearest_other_copy_Å": "2.34 to 2.39", "contacts_of_bonding_length_between_copies": {"Si–Si": 25}, "mean_bader_charge_e": 0.14, "work_function_eV": 4.71, "largest_move_of_a_slab_atom_Å": 0.43, "the_last_copy_is_bonded": "no bond to the slab", "the_last_copy's_wavenumbers_cm-1": "190 252 273", "structure_Å": "Si 6.84 5.35 1.68; Si 4.35 8.55 1.14; Si 2.68 4.04 1.88; Si 6.35 3.11 1.03; Si 2.07 8.22 1.69; Si 1.52 5.98 1.06; Si 6.17 10.08 1.68; Si 9.22 5.43 1.45; Si 1.05 2.35 1.59; Si 7.31 1.07 1.69; Si 9.93 3.26 2.37; Si -0.01 9.04 2.51; Si -3.27 9.07 1.04; Si 11.08 0.30 1.32; Si 1.25 0.14 2.48; Si -2.23 7.06 1.77; Si -0.24 11.21 1.56; Si 12.01 2.53 1.50; Si -2.60 11.33 1.56; Si 9.32 1.02 2.98"}}, {"copies": 24, "per_nm²": 15.2, "each_further_copy_eV": {"rev-vdW-DF2": 0.11, "r²SCAN+rVV10": 0.19, "optB88-vdW": 0.29, "RPBE": 0.41, "range": "0.30 eV, 120% of their mean size (0.18 eV without RPBE)", "signs": "agree"}, "mean_of_all_copies_eV": {"rev-vdW-DF2": -0.09, "r²SCAN+rVV10": -0.02, "optB88-vdW": 0.03, "RPBE": 0.19}, "in_rev-vdW-DF2": {"copies_by_their_bonds": {"Si to 1 Pt and 1 Si": 11, "Si to 1 Si": 8, "Si to 2 Pt and 1 Si": 3, "Si to 1 Pt and 2 Si": 1, "Si to 2 Pt": 1}, "bonds_to_the_slab_Å": {"Si–Pt": "2.54 to 2.83", "Si–Si": "2.37 to 2.91"}, "to_the_nearest_other_copy_Å": "2.29 to 2.44", "contacts_of_bonding_length_between_copies": {"Si–Si": 36}, "mean_bader_charge_e": 0.14, "work_function_eV": 4.68, "largest_move_of_a_slab_atom_Å": 0.43, "the_last_copy_is_bonded": "Si to 2 Pt", "the_last_copy's_wavenumbers_cm-1": "238 337 359", "structure_Å": "Si 1.69 0.51 2.56; Si 4.51 8.63 1.57; Si 10.73 5.72 1.83; Si 3.65 -0.25 1.47; Si 6.72 5.28 1.79; Si 5.39 12.20 1.22; Si 4.71 6.33 2.53; Si 0.40 9.24 2.56; Si 10.17 3.50 2.62; Si 1.21 2.65 1.56; Si 3.53 11.18 2.29; Si 0.05 11.42 1.57; Si 12.10 2.57 1.52; Si 6.45 3.04 1.19; Si 2.18 8.19 1.41; Si 4.35 2.46 2.28; Si 1.41 5.99 1.02; Si 7.79 1.16 2.00; Si 3.03 4.50 1.88; Si -1.52 7.91 1.93; Si -5.04 8.77 2.46; Si 8.55 6.63 1.45; Si 7.23 10.88 1.95; Si -3.11 9.43 1.22"}}, {"copies": 25, "per_nm²": 15.8, "each_further_copy_eV": {"rev-vdW-DF2": -0.3, "r²SCAN+rVV10": -0.53, "optB88-vdW": -0.17, "RPBE": -0.17, "range": "0.36 eV, 123% of their mean size (0.36 eV without RPBE)", "signs": "agree"}, "mean_of_all_copies_eV": {"rev-vdW-DF2": -0.1, "r²SCAN+rVV10": -0.04, "optB88-vdW": 0.02, "RPBE": 0.17}, "in_rev-vdW-DF2": {"copies_by_their_bonds": {"Si to 1 Pt and 1 Si": 13, "Si to 1 Si": 7, "Si to 1 Pt and 2 Si": 2, "Si to 2 Pt and 1 Si": 2, "no bond to the slab": 1}, "bonds_to_the_slab_Å": {"Si–Pt": "2.46 to 2.90", "Si–Si": "2.37 to 2.87"}, "to_the_nearest_other_copy_Å": "2.31 to 2.39", "contacts_of_bonding_length_between_copies": {"Si–Si": 39}, "mean_bader_charge_e": 0.13, "work_function_eV": 4.58, "largest_move_of_a_slab_atom_Å": 0.78, "the_last_copy_is_bonded": "Si to 1 Pt and 1 Si", "the_last_copy's_wavenumbers_cm-1": "216 227 375", "structure_Å": "Si 2.06 8.70 1.64; Si -0.98 6.09 2.57; Si -1.45 8.27 1.77; Si 4.48 6.29 2.48; Si 1.03 2.75 1.45; Si 0.19 9.92 2.46; Si 4.40 8.43 1.41; Si 10.17 5.52 1.53; Si -1.32 2.48 1.52; Si 10.06 3.41 2.61; Si -3.39 9.45 1.34; Si 6.39 4.97 1.89; Si -0.37 11.90 1.15; Si 3.76 2.74 2.44; Si 3.16 11.57 2.33; Si 2.05 1.20 3.06; Si 6.08 2.43 1.70; Si -2.70 11.65 1.60; Si 8.07 6.58 1.64; Si 8.04 8.74 2.60; Si 8.37 1.89 1.84; Si 6.13 10.01 1.87; Si 11.20 0.27 1.22; Si 1.13 6.48 1.40; Si 2.71 4.78 1.63"}}], "denser_layers": "With 26 copies PET-MAD's relaxations left no such layer: a copy rose out of contact with the slab (31 starts); one of the slab's atoms left its site (1 start). DFT didn't try that count. So the last row is where the search ended, and a real layer may saturate before or after it.", "unevenness": "In rev-vdW-DF2 these counts lie above patches of a thinner and a denser layer: 4 (0.19 eV a cell), 8 (0.47 eV a cell), 12 (0.52 eV a cell), 24 (0.35 eV a cell). Either the copies gather into islands, or the denser layer rebuilds the face, or the cell or the search missed a lower arrangement.", "lower_structures": ["In rev-vdW-DF2, with 24 in the cell, a start in which a copy rose out of contact with the slab ended 0.55 eV a cell lower, so that layer is at best metastable."], "whether_the_methods_agree_on_further_copies": {"margin_eV": 0.05, "on_each_member's_sign": {"agree": 3, "disagree": 2, "too_close_to_tell": 1}, "on_each_pair's_order": {"agree": 12, "disagree": 0, "too_close_to_tell": 3}}, "doubts": ["Some of these results are doubtful; see the notes after them."], "notes_on_the_results": {"doubts": ["With 12 in the cell, atoms of the slab move by up to 1.1 Å, which the listed structures don't show. So those energies include a lifting of atoms or a rebuilding of the face, which wasn't searched for itself. They can lie several eV a cell above the lowest, so no further copy's energy is listed between such a row and the next."]}, "run_times": ["a search for a fragment's layers with the learned potential PET-MAD (124 atoms): 2,722 s on 16 vCPUs (AMD EPYC).", "anneals by molecular dynamics, and relaxations with a learned potential, and not DFT, 8 runs (97 to 121 atoms): 104 to 119 s each on one shared H100.", "relaxations with a learned potential, and not DFT, 8 runs (97 to 121 atoms): 1 to 2 s each on one shared H100.", "rev-vdW-DF2 relaxation of a slab in our DFT code, 33 runs (96 to 121 atoms): 43 to 341 s each on 16 vCPUs (AMD EPYC, Intel Xeon).", "rev-vdW-DF2 single point on a slab in our DFT code, with a search for lower electronic states, 10 runs (96 to 121 atoms): 25 to 481 s each on 16 vCPUs (AMD EPYC).", "r²SCAN+rVV10 single point on a slab in our DFT code, with a search for lower electronic states, 9 runs (96 to 121 atoms): 137 to 258 s each on 16 vCPUs (AMD EPYC, Intel Xeon).", "optB88-vdW single point on a slab in our DFT code, with a search for lower electronic states, 9 runs (96 to 121 atoms): 42 to 70 s each on 16 vCPUs (AMD EPYC).", "RPBE single point on a slab in our DFT code, with a search for lower electronic states, 9 runs (96 to 121 atoms): 25 to 45 s each on 16 vCPUs (AMD EPYC).", "rev-vdW-DF2 force constants of an adsorbate by finite differences in our DFT code, 8 runs (97 to 121 atoms): 162 to 220 s each on 16 vCPUs (AMD EPYC)."]}